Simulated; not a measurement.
{"formula": "LiLa2IrO6", "space_group": "P2_1/c", "property": "surface energy and band edges", "of": {"face": "(0 1 1)", "terminations": ["O, with La at 0.11 Å beneath it as cut", "2 Li, with O at 0.82 Å beneath it as cut"]}, "method": {"name": "r²SCAN on a slab, with HSE06 for the band edges that are marked so", "program": "dft", "known_error": "Magnets with a gap are untested, and on ten faces of other crystals ionisation energies were on average 0.8 eV too low in r²SCAN and 0.4 eV off in HSE06, and up to 1.7 and 1.1 too low."}, "notes": ["The slab was started in the crystal's magnetic order, and no other was tried at the face.", "The band edges given are the crystal's own.", "The surface stress is rough: in our test on one face of a metal, it went from 0.8 to 1.9 N/m with the mesh and the thickness.", "The moments are sizes, for each element's outermost atoms, however deep those lie. Each is within a sphere whose radius is about 0.4 of its atom's shortest bond, so a change in that bond at the face changes the value by that alone.", "The cut breaks 14.9 La–O (2.48 to 2.78 Å) and 11.2 Li–O (2.07 to 2.13 Å) bonds per nm², for the two new faces together.", "The slab's two sides differ, so its energy and stress are their means, and any pair of numbers is in the order of the terminations.", "The slab's atoms weren't shaken in DFT, so any distortion that orders the orbitals at the face may have been missed. In our tests with a U on six faces whose ions have a choice of orbitals, shaking lowered two surface energies, by 12 and 23%.", "The slab is bare and stoichiometric. A learned potential (PET-OMat) chose its cut and starting positions, from which r²SCAN relaxed it, with its middle held. A reconstruction may have been missed.", "The values leave out spin–orbit coupling.", "The remaining notes are on the crystal's structure and ground state.", "The magnetic orders were compared without spin–orbit coupling, which is strong on Ir, and can change which is lowest.", "r²SCAN can choose the wrong magnetic order, or give one to a crystal that really has none."], "caution": "Some of these results are doubtful; see the notes after them.", "values": {"mean_surface_energy_J_per_m2": 0.98, "ionisation_energy_eV": [4.07, 3.15], "electron_affinity_eV": [3.68, 2.76], "ionisation_energy_hse06_eV": [4.84, 4.33], "electron_affinity_hse06_eV": [3.26, 2.75], "work_function_eV": [3.82, 2.9], "mean_tensile_surface_stress_averaged_over_directions_N_per_m": 0.0, "outer_atoms_move_out_from_slab_middle_A": [{"O": -0.03}, {"Li": {"least": -0.51, "greatest": -0.39}}], "moment_within_spheres_of_topmost_atoms_μB": [{"Ir": {"least": 0.75, "greatest": 1.05}}, {"Ir": 0.67}], "their_moment_within_spheres_in_the_crystal_μB": [{"Ir": 0.8}, {"Ir": 0.8}]}, "structure": {"cell": {"a": 5.528, "b": 5.627, "c": 9.566, "beta": 124.04}, "sites": [["Li", "2a", 0, 0, 0], ["La", "4e", 0.2366, 0.0505, 0.7456], ["Ir", "2d", 0.5, 0, 0.5], ["O", "4e", 0.1663, 0.1993, 0.4558], ["O", "4e", 0.2679, 0.7203, 0.4592], ["O", "4e", 0.3325, 0.0171, 0.2541]], "relaxed_in": "r²SCAN", "starting_structure": "a measured one from the Crystallography Open Database", "slab": {"atoms": 200, "thickness_A": 22.9, "surface_cell": {"a": 5.53, "b": 19.45, "gamma": 89.0}}}, "ground_state": {"method": "r²SCAN", "program": "dft", "energy_above_hull_meV_per_atom": 0, "magnetic_order": "antiferromagnetic"}, "notes_on_the_results": {"notes": ["Those differ slightly, which adds to the error of any difference between the runs, and can by itself fail a check.", "The slab has no gap. That may be because its faces have states of their own or charge passes between them, but also because its d or f electrons have filled other orbitals than in the crystal, so all its values are doubtful.", "HSE06 was run on a mesh that is coarse for a slab with no gap, so its band edges are less sure.", "Another cut of this face gives 0.97 J/m², as the mean of its two sides.", "The remaining notes are on the crystal's structure and ground state.", "The ground state's band edges weren't searched for again with spin–orbit coupling, so its gap with that may be too wide.", "Without a U, the gap in r²SCAN of a compound with moments on an open d shell can be several times too narrow.", "By the formula's charges, its Ir has four 5d electrons, and in an octahedron spin–orbit coupling usually leaves such an ion with no moment (J = 0). So the real crystal may well have no moments on Ir, and no order of them. In our tests K₂OsBr₆ and Ba₂YIrO₆ kept their moments even with the coupling, though both are really non-magnetic (Warzanowski et al., doi:10.1103/PhysRevB.108.125120, 2023; and Hammerath et al., arXiv:1707.06027, 2017)."]}, "run_times": {"this_property": ["The learned potential PET-OMat, first guess at the structure, which DFT may not use (40 atoms): 14 s on 4 vCPUs (AMD EPYC).", "The learned potential PET-OMat, screening and relaxations of candidate slabs, 4 runs: from 2.0 min (at most 96 atoms, 1 face) to 13 min (at most 200 atoms, 10 faces) on 16 vCPUs (AMD EPYC), summing to 22 min.", "r²SCAN single point, 18 runs (spin-polarised): from 50 s (40 atoms, 9 k-points, cell with vacuum) to 46 min (200 atoms, 12 k-points, cell with vacuum) on 16 vCPUs, summing to 2.1 h.", "r²SCAN single point, 5 runs (spin-polarised, cell with vacuum): from 10 min to 27 min (both of those: 200 atoms, 30 k-points) on 32 vCPUs (Intel Xeon), summing to 86 min.", "r²SCAN relaxation in a fixed cell, 9 runs (spin-polarised, cell with vacuum): from 57 s (40 atoms, 12 k-points, 8 steps) to 22 min (80 atoms, 28 k-points, 11 steps) on 16 vCPUs, summing to 70 min.", "r²SCAN relaxation in a fixed cell, 3 runs (spin-polarised, cell with vacuum): from 17 min (200 atoms, 8 k-points, 8 steps) to 41 min (120 atoms, 28 k-points, 15 steps) on 32 vCPUs (Intel Xeon), summing to 87 min.", "HSE06 single point with band energies (40 atoms, 18 k-points, bands at 3 k-points, spin-polarised): 2.5 min on 32 vCPUs (Intel Xeon).", "r²SCAN single point with band energies, 5 runs (spin-polarised): from 26 s (40 atoms, 18 k-points, bands at 1 k-point) to 49 min (200 atoms, 12 k-points, bands at 14 k-points, cell with vacuum) on 16 vCPUs (Intel Xeon), summing to 81 min.", "HSE06 single point (120 atoms, 8 k-points, spin-polarised, cell with vacuum): 22 min on 32 vCPUs (AMD EPYC).", "HSE06 single point, 3 runs (spin-polarised, cell with vacuum): from 5.3 min (80 atoms, 6 k-points) to 28 min (120 atoms, 3 k-points) on 16 vCPUs, summing to 40 min.", "r²SCAN single point, with its SCF unconverged (120 atoms, 18 k-points, spin-polarised, cell with vacuum): 2.4 h on 16 vCPUs (Intel Xeon).", "r²SCAN single point, 3 runs (120 atoms, spin-polarised, cell with vacuum): from 2.3 h to 3.0 h (both of those: 50 k-points) on 32 vCPUs (Intel Xeon), summing to 8.0 h.", "r²SCAN single point (120 atoms, 18 k-points, spin-polarised, cell with vacuum): 1.8 h on 16 vCPUs (Intel Xeon).", "Together these used 519 vCPU-hours.", "These runs were for 5 cuts of its faces together."]}}